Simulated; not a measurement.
{"formula": "YPt2Sn", "space_group": "P6_3/mmc", "property": "electron–phonon coupling and superconductivity", "method": {"name": "Harmonic phonons and their coupling to the electrons by linear response in r²SCAN, without spin–orbit coupling, and then the isotropic Eliashberg equations, with an assumed μ* of 0.13, the conventional value (arXiv:cond-mat/9604124), which we take at the phonons' root mean square energy", "program": "dft", "known_error": "In our tests on 39 superconductors it gave 0.3 to 5.5 times the measured transition temperature, and typically 1.3 times, on 20 its λ was typically 1.5 times the value inferred from experiment, and a few metals that hardly superconduct, or don't, got transitions of up to 12 K."}, "notes": ["The mesh of phonons stands for a supercell 14 Å wide. The electrons' smearing of 0.4 eV, with which the phonons were calculated, can hide a weak charge-density wave. For the sums over the Fermi surface, the phonons and their coupling were interpolated onto a much denser mesh.", "With an eighth of the points on the mesh for the Fermi surface, λ comes out within 1%. The full mesh's density of states is within 3% of the converged one. The phonons' own mesh wasn't refined. At q = (0.5, 0, 0) and q = (0.5, 0, 0.5) in the reciprocal axes of the cell that is given, where a distortion would double the primitive cell, the phonons are merely interpolated, so an instability there could be missed.", "Spin–orbit coupling is left out, which may matter with Pt.", "A transition temperature of zero means that none was found down to 0.1 K."], "caution": "The crystal's structure or ground state is in some doubt; see the notes after the results.", "structure": {"cell": {"a": 4.526, "c": 9.097}, "sites": [["Y", "2c", "1/3", "2/3", 0.25], ["Pt", "4f", "1/3", "2/3", 0.5882], ["Sn", "2a", 0, 0, 0]], "relaxed_in": "r²SCAN", "starting_structure": "a calculated one from the Materials Project"}, "values": {"electron_phonon_coupling_lambda": 0.32, "lambda_by_the_element_that_moves": {"Y": 0.06, "Pt": 0.19, "Sn": 0.07}, "three_lowest_branches_share_of_lambda_percent": 14, "most_strongly_coupled_share_of_the_zone_that_gives_half_of_lambda_percent": 45, "superconducting_temperature_K": 0.0, "superconducting_temperature_at_other_mu_star_K": {"0.10": 0.11, "0.16": 0}, "superconducting_temperature_anisotropic_K": 0.0, "sommerfeld_coefficient_with_phonon_enhancement_mJ_per_K2_per_mol_of_formula_units": 5.3, "states_of_both_spins_at_fermi_level_per_eV_per_atom": 0.43, "plasma_energy_eV": 4.8, "root_mean_square_fermi_speed_1e6_m_per_s": 0.65, "coupling_weighted_logarithmic_mean_phonon_energy_meV": 12, "coupling_weighted_root_mean_square_phonon_energy_meV": 14, "lambda_times_mean_square_phonon_energy_meV2": 59, "phonon_energy_below_which_half_of_lambda_lies_meV": 11, "highest_phonon_energy_meV": 24}, "ground_state": {"method": "r²SCAN", "program": "dft", "energy_above_hull_meV_per_atom": 0, "magnetic_order": "none"}, "notes_on_the_results": {"notes": ["The remaining notes are on the crystal's structure and ground state.", "Learned potentials relaxed some other structures of this formula and put them higher, and DFT didn't calculate them, so one may still be lower."]}, "run_times": {"this_property": ["r²SCAN single point, 2 runs (8 atoms): 7 s (75 k-points) and 12 s (726 k-points) on 4 vCPUs (AMD EPYC).", "r²SCAN relaxation (8 atoms, 256 k-points, 3 steps): 13 s on 4 vCPUs (AMD EPYC).", "r²SCAN DFPT electron–phonon coupling with its ground state, Boltzmann resistivity and Eliashberg equations (8 atoms, 144 k-points, 18-point q-mesh, 3,888-point fine k- and q-mesh): 37 min on 60 vCPUs (Intel Xeon).", "Together these used 37 vCPU-hours."]}}